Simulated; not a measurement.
{"formula": "Y2AgAuS4", "space_group": "P-6m2", "property": "Raman spectrum", "method": {"name": "harmonic modes at Γ, from force constants by displacements in r²SCAN+rVV10, and Born charges and Raman tensors by perturbation theory in r²SCAN, with Placzek's formula for a powder's areas at 532 nm and 300 K, off resonance", "program": "The DFT code, with our own scripts for the modes, their symmetries and their areas", "known_error": "In our tests on 40 insulators, half of 110 measured Raman lines were met within 1.4%, and nine in ten within 7%; the line of largest area was the one that is measured strongest in 8 of 10 crystals (whose spectra we took from memory), and no efficiency was set against a measured one."}, "notes": ["Strongest means of largest area. Widths aren't calculated, and a narrow line may stand taller.", "A mode whose frequency is imaginary or zero has no Raman strength.", "Only a few kinds of bond are examined in naming a mode's motion, so it may also stretch others.", "Polar modes are given at their transverse frequencies, with only the Raman area that is scattered within about 15 cm⁻¹ of those. Their longitudinal and oblique waves scatter at other frequencies, and are left out of the lines, the total and the shares.", "A negative frequency is an imaginary one.", "Stability away from Γ wasn't calculated.", "The values leave out spin–orbit coupling.", "The remaining notes are on the crystal's structure and ground state.", "r²SCAN+rVV10 puts Cu's and Ag's filled d levels too high, so such a compound's gap is typically 0.6 to 1.1 eV too narrow, and can close.", "With spin–orbit coupling a gap in r²SCAN+rVV10 is usually too narrow, so it needn't be nearer the real one than the gap without."], "caution": "Some of these results are doubtful; see the notes after them.", "values": {"lines_allowed_by_symmetry": 10, "strongest_line_cm-1": 201, "strongest_line_percent_of_area": 71, "strongest_line_efficiency_1e-9_per_cm_per_sr": 590, "total_efficiency_1e-9_per_cm_per_sr": 830, "lines": [{"frequency_cm-1": -14, "symmetry": "E″", "area_percent_of_strongest": null, "kinetic_energy_and_motion": "Y 58%, S 42%"}, {"frequency_cm-1": 44, "symmetry": "E′", "area_percent_of_strongest": null, "kinetic_energy_and_motion": "Ag 75%, Au 24%"}, {"frequency_cm-1": 59, "symmetry": "E′", "area_percent_of_strongest": "<1", "kinetic_energy_and_motion": "Au 44%, Y 33%, S 16%"}, {"frequency_cm-1": 148, "symmetry": "A1′", "area_percent_of_strongest": 2, "kinetic_energy_and_motion": "Y 88%"}, {"frequency_cm-1": 201, "symmetry": "E″", "area_percent_of_strongest": 100, "kinetic_energy_and_motion": "S 98%"}, {"frequency_cm-1": 208, "symmetry": "E′", "area_percent_of_strongest": 17, "kinetic_energy_and_motion": "S 92%"}, {"frequency_cm-1": 210, "symmetry": "E″", "area_percent_of_strongest": 14, "kinetic_energy_and_motion": "S 60%, Y 40%"}, {"frequency_cm-1": 220, "symmetry": "E′", "area_percent_of_strongest": 3, "kinetic_energy_and_motion": "S 71%, Y 29%"}, {"frequency_cm-1": 370, "symmetry": "A1′", "area_percent_of_strongest": "<1", "kinetic_energy_and_motion": "S 93%; stretches Ag–S"}, {"frequency_cm-1": 409, "symmetry": "A1′", "area_percent_of_strongest": 4, "kinetic_energy_and_motion": "S 96%; stretches Au–S"}], "optical_modes_by_where_symmetry_allows_them": {"Raman": "3A1′ + 3E″", "infrared": "4A2″", "Raman and infrared": "4E′"}, "mean_electronic_permittivity": 5.42}, "structure": {"cell": {"a": 4.046, "c": 14.884}, "sites": [["Ag", "1a", 0, 0, 0], ["Y", "2h", "1/3", "2/3", 0.2523], ["Au", "1f", "2/3", "1/3", 0.5], ["S", "2g", 0, 0, 0.157], ["S", "2i", "2/3", "1/3", 0.3469]], "relaxed_in": "r²SCAN+rVV10", "starting_structure": "a calculated one from the Open Quantum Materials Database"}, "ground_state": {"method": "r²SCAN+rVV10", "program": "dft", "energy_above_hull_meV_per_atom": 85, "magnetic_order": "none"}, "notes_on_the_results": {"notes": ["Its lines under 50 cm⁻¹ aren't counted among the strongest, in the shares or in the efficiencies. They lie close to the laser's own line, and their areas go nearly as the inverse square of an unsure frequency. As calculated, and in percent of the strongest line above 50 cm⁻¹, the area is 1 at 44 cm⁻¹.", "For the three strongest lines above 50 cm⁻¹, the sites with at least 15% of the kinetic energy are: S1 (67%) and S2 (31%) in the E″ line at 201 cm⁻¹; S1 (77%) and S2 (15%) in the E′ line at 208 cm⁻¹; S2 (48%) and Y (40%) in the E″ line at 210 cm⁻¹. An element's sites are numbered in the structure's order.", "With a least direct gap of only 2.30 eV in r²SCAN+rVV10, the Raman strengths are rough, and in our test a gap of 1.2 eV gave ZnO the wrong strongest line. They grow fast as a gap narrows, so any error in the gap shows in them, and a laser of 2.33 eV that is near the real gap, or above it, gives other strengths, by resonance.", "The lowest frequency is too near zero to tell whether the crystal would distort, since for such a vibration a real one under 20 cm⁻¹ can't be told from an imaginary one."]}, "run_times": {"this_property": ["r²SCAN+rVV10 finite-difference Γ-point phonons with their ground state (8 atoms, 98 k-points): 25 s on 16 vCPUs (AMD EPYC).", "r²SCAN DFPT permittivity and Born charges with their ground state (8 atoms, 98 k-points, further k-points of its own for the field's response): 21 s on 16 vCPUs (AMD EPYC).", "r²SCAN DFPT Raman tensors and χ⁽²⁾ with their ground state (8 atoms, 72 k-points, 192-point k-mesh for the density and further k-points of its own for the field's response): 69 s on 16 vCPUs (AMD EPYC).", "Together these used 31 vCPU-minutes."]}}